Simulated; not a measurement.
{"material": "Zn on InP(001)", "family": "semiconductors under one contact", "design": {"semiconductor": "InP", "face": "(001)", "contact": "Zn"}, "name": "Zn on InP(001)", "semiconductor": "InP", "semiconductor_face": "(001)", "contact": "Zn", "contact_structure": "hcp", "contact_space_group": "P6_3/mmc", "spin": "none, so any magnetic order is left out", "terminating_element": null, "segregated_element": null, "method": "Periodic cells of alternating semiconductor and contact, each with two interfaces and its own orientation of the contact, which takes the strain. The learned potential PET-MAD chose each cell's endings and arrangement. Our DFT code then relaxed all but the semiconductor's middle in r²SCAN (PAW, 480 eV). A barrier joins r²SCAN's Fermi level to the bulk's HSE06 band edges through the electrostatic potential in that middle, with spin–orbit coupling in the valence edge. It and the interface energy are means of the cell's two interfaces. The interface energy is against the bulk semiconductor and the strained contact, whose strain energy is the learned potential's, at the chemical potentials given, which are in the middle of any range that is left free, and against the pure element for any added atoms. That with no reservoir has each cell at the potentials that favour it least, of those that the two crystals allow. A relaxation has settled once its forces are under 0.12 eV/Å and the next step promises under 0.03 eV, or once they are under 0.35 eV/Å and two steps have gained under 0.03 eV.", "check_against_measurements": {"summary": "The calculated electron barriers were compared with 84 published values, for cleanly laid metals and a few silicides on 16 semiconductors, and their difference between two semiconductors under one contact was 0.42 eV off (root mean square), or 0.38 eV without two partly finished cases. Diamond, SiC, GaN and ZnO were then set aside, as their barriers had been 0.6 to 1.2 eV off in separate checks of changing the contact, and on the other eleven it was 0.30 eV off, against 0.58 eV for predicting none, with barriers that were 0.16 eV too low on average, and nearly 0.4 eV on ZnS, ZnTe and CdTe. The difference between two contacts on one III–V crystal was worse than predicting none, and so was that between two nitrides or other such compounds on Si or Ge. On Ge, counting a later comparison, six of the seven contacts that were calculated under 0.35 eV measure 0.49 to 0.60. The ordered alloys, InAs, GaSb, AlSb, AlP, BP, BAs, BeTe, CdSe, the polar faces of CdS, compound contacts on any of these but Si and Ge, hole barriers, interface energies and the effect of changing the face are unchecked.", "properties": {"electron barrier": {"bar": "missed, with an error in a change of 0.42 eV, against a bar of 0.40 and 1.50 for predicting no change, once two partly finished cases are counted", "least_change_taken_as_resolved": "0.45 eV"}}, "failed": {"a barrier's change between two contacts on one III–V crystal": "an error in a change of 0.22 eV, against a bar of 0.40 and 0.17 for predicting no change", "a barrier's change between two nitrides or other such compounds on Si or Ge": "an error in a change of 0.36 eV, against a bar of 0.40 and 0.26 for predicting no change"}}, "notes": ["every interface is clean and at 0 K; the search lets the outer 3 to 4 Å of each crystal mix, which for a reactive metal can take up most or all of the contact, as that may be only 11 Å thick", "the search is short and can miss the lowest arrangement, and the barriers have no image lowering or band bending", "the k-mesh is shifted to leave out the zone's centre, so states at a band's very edge aren't sampled; a negative barrier means that the Fermi level lies in the band, and its size is rough", "VASP supplied the band edges' small steps from the k-mesh to the true extrema, and the spin–orbit shift"], "caution": "Some of these results are doubtful; see the notes after them.", "electron_barrier_eV": 0.3, "hole_barrier_eV": 1.04, "hse06_band_gap_eV": 1.34, "interface_energy_J_per_m2": 0.53, "interface_energy_with_no_reservoir_J_per_m2": 0.72, "values_are": "means over the cells", "cells_without_a_result": 0, "barrier_standard_error_eV": 0.19, "barrier_standard_error_is": "from these cells' scatter", "chemical_potentials_against_the_elements_eV": {"In": -0.38, "P": -0.38, "Zn": 0.0}, "cells": [{"contact_face": "(0001)", "contact_strains_percent": [0.5, -3.3], "area_angstrom2": 87.1, "formula": "In40P46Zn91", "electron_barrier_eV": 0.49, "hole_barrier_eV": 0.85, "interface_energy_J_per_m2": 0.6, "rough_electron_barriers_at_the_semiconductors_upper_and_lower_faces_from_the_field_in_its_middle_eV": [0.41, 0.56], "k_mesh": [4, 4, 1], "largest_force_eV_per_angstrom": 0.037, "relaxation_settled": true, "thickest_mixed_layer_angstrom": 1.5, "contact_atoms": 91, "contact_atoms_over_3.6_angstrom_from_the_semiconductors": 67, "structure_from_the_learned_potential": {"lattice_angstrom": [[4.174, 8.349, 0.0], [-8.349, 4.174, 0.0], [4.288, 0.437, 41.743]], "species": ["Zn", "Zn", "Zn", "Zn", "Zn", "Zn", "Zn", "Zn", "Zn", "Zn", "Zn", "Zn", "Zn", "Zn", "Zn", "Zn", "Zn", "Zn", "Zn", "Zn", "Zn", "Zn", "Zn", "Zn", "Zn", "Zn", "Zn", "Zn", "Zn", "Zn", "Zn", "P", "P", "P", "P", "P", "In", "In", "In", "In", "In", "P", "P", "P", "P", "P", "In", "In", "In", "In", "In", "P", "P", "P", "P", "P", "In", "In", "In", "In", "In", "P", "P", "P", "P", "P", "In", "In", "In", "In", "In", "P", "P", "P", "P", "P", "In", "In", "In", "In", "In", "P", "P", "P", "P", "P", "In", "In", "In", "In", "In", "P", "P", "P", "P", "P", "In", "In", "In", "In", "In", "P", "P", "P", "P", "P", "In", "In", "In", "In", "In", "P", "P", "P", "P", "P", "Zn", "Zn", "Zn", "Zn", "Zn", "Zn", "Zn", "P", "Zn", "Zn", "Zn", "Zn", "Zn", "Zn", "Zn", "Zn", "Zn", "Zn", "Zn", "Zn", "Zn", "Zn", "Zn", "Zn", "Zn", "Zn", "Zn", "Zn", "Zn", "Zn", "Zn", "Zn", "Zn", "Zn", "Zn", "Zn", "Zn", "Zn", "Zn", "Zn", "Zn", "Zn", "Zn", "Zn", "Zn", "Zn", "Zn", "Zn", "Zn", "Zn", "Zn", "Zn", "Zn", "Zn", "Zn", "Zn", "Zn", "Zn", "Zn", "Zn", "Zn"], "cartesian_positions_angstrom": [[-2.246, 4.124, -17.334], [0.539, 3.681, -17.433], [1.86, 8.562, -17.373], [-6.264, 3.648, -17.433], [-0.968, 7.785, -17.376], [-0.126, 10.345, -17.269], [0.065, 1.112, -17.392], [-5.331, 8.732, -17.446], [-3.38, 6.92, -17.212], [-2.974, 9.586, -17.101], [-5.761, 6.149, -17.339], [1.011, 6.152, -16.921], [-3.604, 12.073, -15.342], [-0.796, 3.817, -15.269], [0.344, 8.741, -15.298], [-3.259, 2.99, -15.124], [-5.237, 4.747, -15.228], [-2.722, 5.51, -15.033], [-1.331, 1.282, -15.109], [-1.608, 10.531, -14.937], [1.869, 4.591, -14.997], [-2.259, 7.996, -14.982], [2.324, 7.112, -14.844], [-7.216, 6.304, -14.53], [-0.293, 6.28, -14.427], [-4.054, 9.641, -14.138], [-4.665, 7.157, -14.049], [0.058, 4.192, -12.892], [0.037, 8.324, -12.864], [-4.168, 4.013, -12.89], [-0.081, 0.178, -12.866], [-4.236, 6.115, -11.923], [-4.133, 10.587, -11.929], [0.012, 6.249, -11.765], [0.023, 10.34, -11.765], [0.014, 2.195, -11.734], [-2.174, 6.259, -10.391], [2.187, 6.264, -10.371], [-2.119, 10.439, -10.35], [-6.216, 6.234, -10.307], [-2.092, 2.092, -10.253], [-2.116, 8.335, -8.891], [-6.23, 8.358, -8.878], [-2.099, 4.208, -8.846], [-6.261, 4.153, -8.836], [2.105, 8.323, -8.843], [-0.017, 8.334, -7.408], [-4.178, 4.166, -7.361], [-4.171, 8.348, -7.372], [0.007, 0.002, -7.359], [0.017, 4.193, -7.403], [-4.174, 2.067, -5.907], [-4.174, 6.26, -5.898], [-4.171, 10.432, -5.894], [0.003, 2.104, -5.909], [0.001, 6.264, -5.904], [2.087, 6.262, -4.428], [-2.087, 2.087, -4.428], [-2.087, 6.262, -4.428], [-2.087, 10.436, -4.428], [-6.262, 6.262, -4.428], [2.087, 8.349, -2.952], [-2.087, 4.174, -2.952], [-2.087, 8.349, -2.952], [-6.262, 4.174, -2.952], [2.087, 4.174, -2.952], [-4.174, 8.349, -1.476], [0.0, 0.0, -1.476], [0.0, 4.174, -1.476], [0.0, 8.349, -1.476], [-4.174, 4.174, -1.476], [-4.174, 10.436, 0.0], [0.0, 2.087, 0.0], [0.0, 6.262, 0.0], [-4.174, 2.087, 0.0], [-4.174, 6.262, 0.0], [-2.087, 6.262, 1.476], [-2.087, 10.436, 1.476], [-6.262, 6.262, 1.476], [2.087, 6.262, 1.476], [-2.087, 2.087, 1.476], [-2.087, 8.349, 2.952], [-6.262, 4.174, 2.952], [2.087, 4.174, 2.952], [2.087, 8.349, 2.952], [-2.087, 4.174, 2.952], [0.0, 4.174, 4.428], [0.0, 8.349, 4.428], [-4.174, 4.174, 4.428], [-4.174, 8.349, 4.428], [0.0, 0.0, 4.428], [0.01, 6.261, 5.904], [-4.174, 2.085, 5.907], [-4.178, 6.265, 5.905], [-4.174, 10.434, 5.911], [-0.006, 2.085, 5.906], [-6.27, 6.275, 7.376], [2.09, 6.251, 7.391], [-2.093, 2.082, 7.388], [-2.083, 6.264, 7.363], [-2.085, 10.432, 7.382], [-2.068, 4.185, 8.845], [-2.098, 8.336, 8.864], [-6.234, 4.184, 8.844], [2.079, 8.337, 8.869], [2.051, 4.168, 8.891], [-8.323, 4.213, 10.297], [-4.143, 4.206, 10.308], [-4.194, 8.343, 10.329], [-0.016, 8.312, 10.345], [-0.039, 4.204, 10.394], [-4.088, 2.103, 11.762], [-4.192, 10.456, 11.773], [0.02, 2.073, 11.844], [-4.113, 6.236, 11.885], [-0.069, 6.289, 11.937], [-2.056, 10.335, 12.783], [-6.23, 6.653, 12.829], [2.084, 6.418, 13.003], [-1.976, 1.863, 13.106], [-2.118, 6.512, 13.249], [-4.32, 5.142, 14.213], [-3.966, 9.898, 14.403], [2.123, 4.288, 14.336], [-4.201, 2.581, 14.266], [0.11, 2.718, 14.819], [3.467, 8.269, 14.614], [0.985, 8.4, 14.625], [0.095, 5.619, 14.621], [-6.489, 3.925, 14.79], [-1.654, 8.696, 14.763], [-2.095, 4.06, 14.815], [-2.896, 6.594, 15.908], [-4.926, 8.313, 16.399], [-0.329, 7.342, 16.606], [0.112, 9.945, 16.649], [-4.226, 10.775, 16.878], [-1.469, 2.412, 17.053], [-5.323, 5.806, 16.654], [-7.814, 5.008, 16.746], [1.166, 3.216, 17.55], [1.672, 5.765, 17.48], [-3.42, 4.113, 17.218], [-5.883, 3.276, 17.415], [-0.854, 4.876, 17.01], [2.115, 8.276, 17.135], [-2.46, 8.886, 17.319], [-2.062, 4.021, 19.552], [1.537, 9.846, 19.302], [1.01, 7.324, 19.592], [0.446, 4.836, 19.638], [-4.058, 5.641, 19.364], [-4.58, 3.108, 19.8], [-0.93, 8.942, 19.552], [-1.598, 6.531, 18.842], [-5.92, 7.314, 19.898], [-6.54, 4.82, 19.659], [-2.932, 10.604, 19.482], [-3.456, 8.08, 19.726], [-0.149, 2.323, 19.888], [3.547, 8.157, 19.364], [-5.351, 9.896, 20.049], [-1.048, 5.046, 21.837], [-1.577, 2.494, 22.325], [2.088, 8.356, 21.868], [1.405, 5.921, 22.302], [-2.955, 6.741, 22.152], [-3.496, 4.217, 21.938], [0.149, 10.062, 22.164], [-0.486, 7.555, 21.975], [-4.955, 8.376, 22.127], [-5.464, 5.853, 22.138], [-5.995, 3.338, 22.275], [-2.405, 9.27, 21.876], [0.925, 3.413, 22.309], [-7.957, 5.019, 22.057], [-4.353, 10.829, 22.518]]}, "structure_relaxed_in_r2scan": {"lattice_angstrom": [[4.174, 8.349, 0.0], [-8.349, 4.174, 0.0], [4.298, 0.422, 41.683]], "species": ["Zn", "Zn", "Zn", "Zn", "Zn", "Zn", "Zn", "Zn", "Zn", "Zn", "Zn", "Zn", "Zn", "Zn", "Zn", "Zn", "Zn", "Zn", "Zn", "Zn", "Zn", "Zn", "Zn", "Zn", "Zn", "Zn", "Zn", "Zn", "Zn", "Zn", "Zn", "P", "P", "P", "P", "P", "In", "In", "In", "In", "In", "P", "P", "P", "P", "P", "In", "In", "In", "In", "In", "P", "P", "P", "P", "P", "In", "In", "In", "In", "In", "P", "P", "P", "P", "P", "In", "In", "In", "In", "In", "P", "P", "P", "P", "P", "In", "In", "In", "In", "In", "P", "P", "P", "P", "P", "In", "In", "In", "In", "In", "P", "P", "P", "P", "P", "In", "In", "In", "In", "In", "P", "P", "P", "P", "P", "In", "In", "In", "In", "In", "P", "P", "P", "P", "P", "Zn", "Zn", "Zn", "Zn", "Zn", "Zn", "Zn", "P", "Zn", "Zn", "Zn", "Zn", "Zn", "Zn", "Zn", "Zn", "Zn", "Zn", "Zn", "Zn", "Zn", "Zn", "Zn", "Zn", "Zn", "Zn", "Zn", "Zn", "Zn", "Zn", "Zn", "Zn", "Zn", "Zn", "Zn", "Zn", "Zn", "Zn", "Zn", "Zn", "Zn", "Zn", "Zn", "Zn", "Zn", "Zn", "Zn", "Zn", "Zn", "Zn", "Zn", "Zn", "Zn", "Zn", "Zn", "Zn", "Zn", "Zn", "Zn", "Zn", "Zn"], "cartesian_positions_angstrom": [[-2.246, 4.121, -17.358], [0.55, 3.572, -17.385], [1.793, 8.533, -17.397], [-6.315, 3.563, -17.426], [-0.888, 7.732, -17.388], [-0.128, 10.334, -17.35], [0.033, 1.021, -17.432], [-5.282, 8.591, -17.375], [-3.337, 6.791, -17.25], [-2.908, 9.449, -17.247], [-5.784, 6.046, -17.44], [1.076, 6.054, -17.081], [-3.617, 12.124, -15.289], [-0.798, 3.859, -15.263], [0.306, 8.764, -15.26], [-3.298, 3.026, -15.16], [-5.284, 4.781, -15.211], [-2.728, 5.515, -15.029], [-1.362, 1.313, -15.183], [-1.67, 10.527, -15.1], [1.864, 4.611, -14.994], [-2.286, 8.004, -15.005], [2.29, 7.136, -14.889], [-7.233, 6.322, -14.539], [-0.294, 6.302, -14.411], [-4.092, 9.704, -14.147], [-4.642, 7.182, -14.008], [0.112, 4.222, -12.875], [0.064, 8.32, -12.801], [-4.116, 4.06, -12.913], [-0.057, 0.202, -12.822], [-4.236, 6.143, -11.9], [-4.136, 10.6, -11.922], [-0.004, 6.257, -11.731], [0.027, 10.378, -11.797], [0.005, 2.226, -11.731], [-2.185, 6.28, -10.367], [2.188, 6.275, -10.365], [-2.106, 10.457, -10.362], [-6.224, 6.245, -10.302], [-2.11, 2.112, -10.254], [-2.11, 8.362, -8.881], [-6.233, 8.368, -8.869], [-2.104, 4.22, -8.836], [-6.261, 4.163, -8.832], [2.104, 8.339, -8.844], [-0.013, 8.343, -7.406], [-4.182, 4.174, -7.356], [-4.169, 8.36, -7.373], [0.005, 0.008, -7.361], [0.015, 4.197, -7.402], [-4.175, 2.073, -5.905], [-4.175, 6.271, -5.896], [-4.173, 10.441, -5.892], [0.002, 2.109, -5.909], [0.0, 6.27, -5.906], [2.087, 6.262, -4.428], [-2.087, 2.087, -4.428], [-2.087, 6.262, -4.428], [-2.087, 10.436, -4.428], [-6.262, 6.262, -4.428], [2.087, 8.349, -2.952], [-2.087, 4.174, -2.952], [-2.087, 8.349, -2.952], [-6.262, 4.174, -2.952], [2.087, 4.174, -2.952], [-4.174, 8.349, -1.476], [0.0, 0.0, -1.476], [0.0, 4.174, -1.476], [0.0, 8.349, -1.476], [-4.174, 4.174, -1.476], [-4.174, 10.436, 0.0], [0.0, 2.087, 0.0], [0.0, 6.262, 0.0], [-4.174, 2.087, 0.0], [-4.174, 6.262, 0.0], [-2.087, 6.262, 1.476], [-2.087, 10.436, 1.476], [-6.262, 6.262, 1.476], [2.087, 6.262, 1.476], [-2.087, 2.087, 1.476], [-2.087, 8.349, 2.952], [-6.262, 4.174, 2.952], [2.087, 4.174, 2.952], [2.087, 8.349, 2.952], [-2.087, 4.174, 2.952], [0.0, 4.174, 4.428], [0.0, 8.349, 4.428], [-4.174, 4.174, 4.428], [-4.174, 8.349, 4.428], [0.0, 0.0, 4.428], [0.011, 6.264, 5.905], [-4.174, 2.087, 5.907], [-4.18, 6.267, 5.905], [-4.173, 10.436, 5.91], [-0.005, 2.088, 5.908], [-6.268, 6.283, 7.384], [2.094, 6.258, 7.393], [-2.091, 2.088, 7.389], [-2.084, 6.273, 7.366], [-2.085, 10.44, 7.385], [-2.074, 4.196, 8.841], [-2.096, 8.349, 8.864], [-6.231, 4.19, 8.847], [2.085, 8.347, 8.868], [2.052, 4.18, 8.892], [-8.318, 4.236, 10.3], [-4.142, 4.214, 10.327], [-4.19, 8.36, 10.336], [-0.011, 8.326, 10.346], [-0.046, 4.223, 10.398], [-4.07, 2.105, 11.775], [-4.167, 10.479, 11.773], [0.014, 2.099, 11.841], [-4.11, 6.252, 11.891], [-0.073, 6.312, 11.928], [-2.037, 10.316, 12.79], [-6.234, 6.663, 12.825], [2.088, 6.34, 12.946], [-1.979, 1.936, 13.128], [-2.115, 6.446, 13.253], [-4.323, 5.181, 14.226], [-3.933, 9.971, 14.432], [2.11, 4.315, 14.326], [-4.232, 2.589, 14.307], [0.077, 2.692, 14.799], [3.45, 8.334, 14.645], [0.972, 8.385, 14.649], [0.086, 5.62, 14.683], [-6.532, 4.039, 14.728], [-1.628, 8.656, 14.721], [-2.101, 4.068, 14.856], [-2.872, 6.57, 15.958], [-4.962, 8.33, 16.391], [-0.343, 7.358, 16.65], [0.122, 9.95, 16.716], [-4.267, 10.788, 16.95], [-1.473, 2.419, 17.242], [-5.337, 5.797, 16.722], [-7.848, 5.005, 16.814], [1.169, 3.242, 17.532], [1.608, 5.777, 17.448], [-3.443, 4.133, 17.274], [-5.92, 3.248, 17.331], [-0.891, 4.885, 17.107], [2.106, 8.287, 17.213], [-2.474, 8.925, 17.284], [-2.039, 3.991, 19.608], [1.565, 9.804, 19.572], [0.999, 7.303, 19.597], [0.445, 4.813, 19.7], [-4.004, 5.63, 19.491], [-4.557, 3.094, 19.653], [-0.928, 8.93, 19.656], [-1.533, 6.508, 19.064], [-5.913, 7.281, 19.83], [-6.506, 4.794, 19.59], [-2.909, 10.597, 19.525], [-3.448, 8.092, 19.692], [-0.106, 2.286, 19.743], [3.541, 8.115, 19.597], [-5.373, 9.811, 19.864], [-1.027, 5.001, 21.907], [-1.579, 2.494, 22.1], [2.07, 8.335, 21.926], [1.453, 5.873, 22.151], [-2.969, 6.7, 22.02], [-3.509, 4.175, 21.914], [0.11, 10.036, 22.14], [-0.466, 7.508, 21.96], [-4.923, 8.362, 22.094], [-5.472, 5.817, 22.035], [-5.992, 3.308, 22.149], [-2.406, 9.21, 21.953], [0.961, 3.383, 22.18], [-7.953, 5.024, 21.959], [-4.34, 10.841, 22.256]]}}, {"contact_face": "(0001)", "contact_strains_percent": [4.5, -1.7], "area_angstrom2": 104.6, "formula": "In48P54Zn84", "electron_barrier_eV": 0.11, "hole_barrier_eV": 1.22, "interface_energy_J_per_m2": 0.46, "rough_electron_barriers_at_the_semiconductors_upper_and_lower_faces_from_the_field_in_its_middle_eV": [0.06, 0.17], "k_mesh": [4, 2, 1], "largest_force_eV_per_angstrom": 0.077, "relaxation_settled": true, "thickest_mixed_layer_angstrom": 0.0, "contact_atoms": 84, "contact_atoms_over_3.6_angstrom_from_the_semiconductors": 64, "structure_from_the_learned_potential": {"lattice_angstrom": [[4.174, 8.349, 0.0], [-8.349, 8.349, 0.0], [2.613, -2.808, 37.571]], "species": ["Zn", "Zn", "Zn", "Zn", "Zn", "Zn", "Zn", "Zn", "Zn", "Zn", "Zn", "Zn", "Zn", "Zn", "Zn", "Zn", "Zn", "Zn", "Zn", "Zn", "Zn", "Zn", "Zn", "Zn", "Zn", "P", "P", "P", "P", "P", "P", "In", "In", "In", "In", "In", "In", "P", "P", "P", "P", "P", "P", "In", "In", "In", "In", "In", "In", "P", "P", "P", "P", "P", "P", "In", "In", "In", "In", "In", "In", "P", "P", "P", "P", "P", "P", "In", "In", "In", "In", "In", "In", "P", "P", "P", "P", "P", "P", "In", "In", "In", "In", "In", "In", "P", "P", "P", "P", "P", "P", "In", "In", "In", "In", "In", "In", "P", "P", "P", "P", "P", "P", "In", "In", "In", "In", "In", "In", "P", "P", "P", "P", "P", "P", "In", "In", "In", "In", "In", "In", "P", "P", "P", "P", "P", "P", "Zn", "Zn", "Zn", "Zn", "Zn", "Zn", "Zn", "Zn", "Zn", "Zn", "Zn", "Zn", "Zn", "Zn", "Zn", "Zn", "Zn", "Zn", "Zn", "Zn", "Zn", "Zn", "Zn", "Zn", "Zn", "Zn", "Zn", "Zn", "Zn", "Zn", "Zn", "Zn", "Zn", "Zn", "Zn", "Zn", "Zn", "Zn", "Zn", "Zn", "Zn", "Zn", "Zn", "Zn", "Zn", "Zn", "Zn", "Zn", "Zn", "Zn", "Zn", "Zn", "Zn", "Zn", "Zn", "Zn", "Zn", "Zn", "Zn"], "cartesian_positions_angstrom": [[0.282, 7.761, -15.474], [-0.607, 10.246, -15.432], [0.45, 0.924, -15.496], [-4.502, 13.316, -15.514], [-3.601, 10.842, -15.514], [-3.088, 3.824, -15.303], [-5.015, 8.639, -15.344], [-0.504, 3.364, -15.467], [1.216, 5.361, -15.332], [-6.2, 11.328, -15.452], [-2.655, 15.161, -15.379], [2.887, 7.324, -15.328], [-1.418, 5.786, -15.141], [-1.868, 12.721, -14.917], [-2.308, 8.223, -14.85], [1.998, 9.732, -15.078], [-4.13, 6.206, -14.738], [-6.221, 9.831, -13.417], [-2.164, 10.417, -13.396], [4.073, 8.246, -13.148], [-0.136, 8.397, -13.042], [-4.011, 12.469, -13.116], [-0.029, 4.262, -13.105], [-0.099, 12.547, -12.961], [-4.086, 8.26, -12.922], [0.063, 2.094, -11.998], [-0.01, 6.304, -11.917], [-4.183, 14.552, -11.956], [-0.047, 10.457, -11.836], [-4.165, 6.232, -11.77], [-4.176, 10.418, -11.815], [-2.039, 6.246, -10.349], [-2.146, 14.614, -10.384], [2.09, 6.256, -10.434], [2.135, 10.414, -10.362], [-2.06, 10.434, -10.187], [-6.351, 10.462, -10.246], [-2.067, 4.154, -8.888], [2.105, 8.32, -8.912], [-2.083, 8.303, -8.832], [-2.105, 12.571, -8.839], [-6.276, 8.331, -8.874], [2.081, 4.227, -8.868], [-0.011, 0.0, -7.384], [-0.003, 4.177, -7.373], [0.026, 8.347, -7.388], [0.011, 12.522, -7.393], [-4.188, 8.336, -7.377], [-4.19, 12.529, -7.365], [-0.0, 2.085, -5.91], [0.004, 6.264, -5.908], [0.005, 10.435, -5.917], [-4.172, 6.25, -5.908], [-4.178, 10.429, -5.912], [-4.178, 14.617, -5.904], [-6.262, 6.262, -4.428], [-6.262, 10.436, -4.428], [2.087, 6.262, -4.428], [-2.087, 2.087, -4.428], [-2.087, 6.262, -4.428], [-2.087, 10.436, -4.428], [-6.262, 8.349, -2.952], [2.087, 4.174, -2.952], [2.087, 8.349, -2.952], [-2.087, 4.174, -2.952], [-2.087, 8.349, -2.952], [-2.087, 12.524, -2.952], [0.0, 12.524, -1.476], [-4.174, 8.349, -1.476], [-4.174, 12.524, -1.476], [0.0, 0.0, -1.476], [0.0, 4.174, -1.476], [0.0, 8.349, -1.476], [-4.174, 6.262, 0.0], [-4.174, 10.436, 0.0], [-4.174, 14.611, 0.0], [0.0, 2.087, 0.0], [0.0, 6.262, 0.0], [0.0, 10.436, 0.0], [-2.087, 2.087, 1.476], [-2.087, 6.262, 1.476], [-2.087, 10.436, 1.476], [-2.087, 14.611, 1.476], [-6.262, 10.436, 1.476], [2.087, 6.262, 1.476], [-2.087, 4.174, 2.952], [-2.087, 8.349, 2.952], [-2.087, 12.524, 2.952], [-6.262, 8.349, 2.952], [2.087, 4.174, 2.952], [2.087, 8.349, 2.952], [0.0, 0.0, 4.428], [0.0, 4.174, 4.428], [0.0, 8.349, 4.428], [-4.174, 4.174, 4.428], [-4.174, 8.349, 4.428], [-4.174, 12.524, 4.428], [-0.013, 2.085, 5.905], [0.023, 6.262, 5.907], [0.016, 10.438, 5.911], [-4.168, 6.26, 5.918], [-4.187, 10.435, 5.914], [-4.195, 14.61, 5.912], [-2.103, 14.614, 7.359], [-6.286, 10.451, 7.378], [2.085, 6.265, 7.42], [-2.08, 2.072, 7.403], [-2.061, 6.259, 7.364], [-2.082, 10.438, 7.35], [-6.322, 8.347, 8.846], [-2.115, 12.519, 8.847], [-2.05, 8.355, 8.845], [-2.001, 4.184, 8.865], [2.05, 4.162, 8.9], [2.077, 8.351, 8.924], [-4.142, 4.152, 10.18], [-4.187, 8.423, 10.184], [-4.199, 12.523, 10.326], [4.167, 8.367, 10.402], [-0.019, 8.303, 10.391], [0.014, 4.182, 10.465], [-4.211, 6.3, 11.797], [-4.214, 14.568, 11.854], [0.03, 10.52, 11.856], [-4.141, 10.383, 11.887], [0.033, 2.066, 11.946], [-0.05, 6.284, 11.979], [2.109, 10.338, 13.035], [-2.146, 14.513, 12.982], [2.075, 6.337, 13.041], [-6.223, 10.399, 13.097], [-2.026, 10.472, 13.087], [-2.146, 6.156, 13.143], [-0.136, 12.619, 13.33], [-3.935, 8.332, 13.372], [3.247, 8.05, 15.145], [-4.173, 13.943, 14.761], [-2.003, 8.89, 15.117], [-5.82, 11.988, 15.203], [0.644, 8.488, 15.211], [-2.614, 4.488, 15.144], [-6.658, 7.576, 15.196], [0.789, 1.65, 15.327], [-0.066, 4.07, 15.461], [-1.576, 13.441, 15.286], [-3.238, 11.464, 15.313], [-0.376, 10.916, 15.355], [-4.947, 9.495, 15.409], [-0.977, 6.485, 15.46], [1.614, 6.05, 15.516], [-1.833, 2.084, 15.543], [-3.762, 6.908, 15.498], [-3.533, 8.479, 17.584], [-4.578, 10.926, 17.597], [-5.531, 13.352, 17.65], [1.107, 3.048, 17.726], [0.139, 5.496, 17.803], [-0.856, 7.993, 17.633], [-1.821, 10.447, 17.591], [-2.868, 12.883, 17.567], [-3.861, 15.303, 17.548], [1.85, 7.483, 17.687], [0.88, 9.917, 17.715], [-0.098, 12.42, 17.553], [-5.356, 6.512, 17.549], [-6.315, 8.933, 17.606], [-0.61, 1.08, 17.664], [-1.576, 3.547, 17.725], [-2.52, 5.981, 17.675], [-3.804, 6.976, 19.851], [-4.809, 9.465, 19.84], [-5.8, 11.893, 19.932], [0.801, 1.621, 19.949], [-0.176, 4.043, 20.228], [-1.078, 6.476, 20.016], [-2.116, 8.983, 19.826], [-3.075, 11.437, 19.838], [-4.043, 13.887, 19.881], [1.56, 5.989, 19.993], [0.626, 8.48, 19.972], [-0.328, 10.919, 19.915], [-1.358, 13.378, 19.802], [-6.558, 7.492, 19.879], [3.314, 7.976, 19.894], [-1.874, 2.102, 20.102], [-2.81, 4.533, 19.911]]}, "structure_relaxed_in_r2scan": {"lattice_angstrom": [[4.174, 8.349, 0.0], [-8.349, 8.349, 0.0], [2.593, -2.782, 37.495]], "species": ["Zn", "Zn", "Zn", "Zn", "Zn", "Zn", "Zn", "Zn", "Zn", "Zn", "Zn", "Zn", "Zn", "Zn", "Zn", "Zn", "Zn", "Zn", "Zn", "Zn", "Zn", "Zn", "Zn", "Zn", "Zn", "P", "P", "P", "P", "P", "P", "In", "In", "In", "In", "In", "In", "P", "P", "P", "P", "P", "P", "In", "In", "In", "In", "In", "In", "P", "P", "P", "P", "P", "P", "In", "In", "In", "In", "In", "In", "P", "P", "P", "P", "P", "P", "In", "In", "In", "In", "In", "In", "P", "P", "P", "P", "P", "P", "In", "In", "In", "In", "In", "In", "P", "P", "P", "P", "P", "P", "In", "In", "In", "In", "In", "In", "P", "P", "P", "P", "P", "P", "In", "In", "In", "In", "In", "In", "P", "P", "P", "P", "P", "P", "In", "In", "In", "In", "In", "In", "P", "P", "P", "P", "P", "P", "Zn", "Zn", "Zn", "Zn", "Zn", "Zn", "Zn", "Zn", "Zn", "Zn", "Zn", "Zn", "Zn", "Zn", "Zn", "Zn", "Zn", "Zn", "Zn", "Zn", "Zn", "Zn", "Zn", "Zn", "Zn", "Zn", "Zn", "Zn", "Zn", "Zn", "Zn", "Zn", "Zn", "Zn", "Zn", "Zn", "Zn", "Zn", "Zn", "Zn", "Zn", "Zn", "Zn", "Zn", "Zn", "Zn", "Zn", "Zn", "Zn", "Zn", "Zn", "Zn", "Zn", "Zn", "Zn", "Zn", "Zn", "Zn", "Zn"], "cartesian_positions_angstrom": [[0.31, 7.719, -15.409], [-0.55, 10.204, -15.442], [0.469, 0.909, -15.481], [-4.519, 13.258, -15.464], [-3.628, 10.791, -15.508], [-3.084, 3.792, -15.215], [-5.098, 8.645, -15.352], [-0.511, 3.336, -15.435], [1.203, 5.337, -15.341], [-6.227, 11.318, -15.477], [-2.692, 15.114, -15.419], [2.918, 7.293, -15.339], [-1.438, 5.781, -15.221], [-1.898, 12.682, -14.923], [-2.304, 8.23, -14.897], [2.015, 9.702, -15.146], [-4.141, 6.198, -14.762], [-6.147, 9.93, -13.394], [-2.152, 10.428, -13.398], [4.126, 8.242, -13.151], [-0.218, 8.432, -13.017], [-3.883, 12.471, -13.042], [-0.041, 4.267, -13.115], [-0.212, 12.552, -12.951], [-4.002, 8.331, -12.942], [0.074, 2.092, -12.013], [-0.017, 6.316, -11.928], [-4.182, 14.558, -11.951], [-0.04, 10.476, -11.817], [-4.177, 6.268, -11.815], [-4.183, 10.442, -11.771], [-2.056, 6.243, -10.384], [-2.134, 14.635, -10.408], [2.08, 6.263, -10.445], [2.142, 10.422, -10.375], [-2.042, 10.447, -10.181], [-6.357, 10.461, -10.243], [-2.071, 4.165, -8.882], [2.101, 8.327, -8.903], [-2.087, 8.301, -8.835], [-2.099, 12.591, -8.832], [-6.276, 8.332, -8.854], [2.075, 4.232, -8.86], [-0.014, -0.002, -7.385], [-0.008, 4.185, -7.379], [0.023, 8.347, -7.396], [0.014, 12.528, -7.395], [-4.183, 8.341, -7.379], [-4.188, 12.534, -7.374], [-0.001, 2.089, -5.907], [0.002, 6.269, -5.899], [0.003, 10.437, -5.914], [-4.173, 6.257, -5.899], [-4.178, 10.437, -5.908], [-4.179, 14.617, -5.895], [-6.262, 6.262, -4.428], [-6.262, 10.436, -4.428], [2.087, 6.262, -4.428], [-2.087, 2.087, -4.428], [-2.087, 6.262, -4.428], [-2.087, 10.436, -4.428], [-6.262, 8.349, -2.952], [2.087, 4.174, -2.952], [2.087, 8.349, -2.952], [-2.087, 4.174, -2.952], [-2.087, 8.349, -2.952], [-2.087, 12.524, -2.952], [0.0, 12.524, -1.476], [-4.174, 8.349, -1.476], [-4.174, 12.524, -1.476], [0.0, 0.0, -1.476], [0.0, 4.174, -1.476], [0.0, 8.349, -1.476], [-4.174, 6.262, 0.0], [-4.174, 10.436, 0.0], [-4.174, 14.611, 0.0], [0.0, 2.087, 0.0], [0.0, 6.262, 0.0], [0.0, 10.436, 0.0], [-2.087, 2.087, 1.476], [-2.087, 6.262, 1.476], [-2.087, 10.436, 1.476], [-2.087, 14.611, 1.476], [-6.262, 10.436, 1.476], [2.087, 6.262, 1.476], [-2.087, 4.174, 2.952], [-2.087, 8.349, 2.952], [-2.087, 12.524, 2.952], [-6.262, 8.349, 2.952], [2.087, 4.174, 2.952], [2.087, 8.349, 2.952], [0.0, 0.0, 4.428], [0.0, 4.174, 4.428], [0.0, 8.349, 4.428], [-4.174, 4.174, 4.428], [-4.174, 8.349, 4.428], [-4.174, 12.524, 4.428], [-0.013, 2.087, 5.9], [0.023, 6.263, 5.903], [0.023, 10.44, 5.904], [-4.17, 6.261, 5.911], [-4.186, 10.436, 5.908], [-4.199, 14.611, 5.906], [-2.106, 14.618, 7.36], [-6.286, 10.456, 7.382], [2.084, 6.268, 7.431], [-2.076, 2.073, 7.413], [-2.063, 6.258, 7.369], [-2.076, 10.44, 7.35], [-6.326, 8.354, 8.831], [-2.119, 12.524, 8.831], [-2.04, 8.359, 8.831], [-2.003, 4.186, 8.862], [2.061, 4.165, 8.898], [2.077, 8.353, 8.922], [-4.152, 4.164, 10.19], [-4.185, 8.433, 10.176], [-4.187, 12.53, 10.352], [4.172, 8.361, 10.417], [-0.018, 8.304, 10.415], [0.021, 4.186, 10.474], [-4.176, 6.34, 11.786], [-4.159, 14.572, 11.874], [-0.012, 10.54, 11.868], [-4.176, 10.369, 11.9], [0.02, 2.069, 11.943], [-0.02, 6.281, 11.997], [2.075, 10.446, 13.004], [-2.088, 14.472, 13.005], [2.136, 6.301, 13.035], [-6.246, 10.405, 13.114], [-2.07, 10.448, 13.09], [-2.134, 6.148, 13.133], [-0.118, 12.632, 13.346], [-3.949, 8.309, 13.398], [3.261, 8.017, 15.226], [-4.154, 13.917, 15.023], [-2.011, 8.906, 15.157], [-5.834, 11.982, 15.177], [0.654, 8.493, 15.317], [-2.59, 4.484, 15.152], [-6.635, 7.551, 15.22], [0.811, 1.623, 15.389], [-0.055, 4.057, 15.478], [-1.532, 13.419, 15.303], [-3.209, 11.438, 15.332], [-0.37, 10.913, 15.41], [-4.949, 9.488, 15.437], [-1.003, 6.499, 15.489], [1.591, 6.038, 15.488], [-1.804, 2.063, 15.507], [-3.774, 6.916, 15.542], [-3.551, 8.487, 17.608], [-4.589, 10.933, 17.613], [-5.56, 13.35, 17.646], [1.078, 3.05, 17.717], [0.114, 5.501, 17.784], [-0.862, 7.982, 17.635], [-1.826, 10.436, 17.591], [-2.85, 12.877, 17.562], [-3.868, 15.296, 17.571], [1.83, 7.48, 17.687], [0.861, 9.924, 17.712], [-0.108, 12.419, 17.549], [-5.322, 6.507, 17.594], [-6.327, 8.926, 17.617], [-0.633, 1.082, 17.666], [-1.616, 3.555, 17.657], [-2.546, 5.986, 17.682], [-3.811, 6.978, 19.84], [-4.82, 9.47, 19.801], [-5.813, 11.898, 19.869], [0.812, 1.612, 19.93], [-0.185, 4.055, 20.098], [-1.093, 6.489, 19.952], [-2.112, 8.977, 19.767], [-3.065, 11.425, 19.8], [-4.052, 13.879, 19.843], [1.557, 5.988, 19.941], [0.644, 8.492, 19.981], [-0.355, 10.918, 19.857], [-1.356, 13.364, 19.776], [-6.535, 7.483, 19.812], [3.31, 7.993, 19.846], [-1.859, 2.106, 20.007], [-2.801, 4.507, 19.864]]}}], "notes_on_the_results": {"notes": ["in cells 1 and 2 the two interfaces together are rich in the semiconductor's anions, as the search could choose among a face's endings and add atoms; a real contact with fewer to draw on could have another barrier", "at electron barriers under 0.09 eV the Fermi level is inside r²SCAN's own conduction band, whose electrons may hold the barrier up", "in 1 of its 2 cells the two crystals have mixed, so the interface isn't abrupt: the barrier there is that of the mixed layer found, and not of the contact's own crystal and face, and the interface energy includes the heat of that reaction, as far as this thin cell and short search let it go", "the search could add or remove atoms at the chemical potentials given, as if from a reservoir, and the interface energy includes what that gained; had the two crystals been their only source, with pure elements left over, the same cells would give 0.72 J/m², or less if those elements reacted in turn", "the learned potential has this contact's own cell up to 12% from r²SCAN's, so its choice of cells, and the strain energy that the interface energy rests on, are less sure"]}, "run_times": ["structure search with the learned potential PET-MAD, 2 runs (177 to 186 atoms): 1,304 to 1,522 s each on 16 vCPUs (AMD EPYC).", "r²SCAN relaxation in our DFT code, 2 runs (177 to 186 atoms): 268 to 368 s each on 16 vCPUs (AMD EPYC).", "r²SCAN single point in our DFT code (177 atoms): 1,271 s on 60 vCPUs (AMD EPYC).", "r²SCAN single point in our DFT code (186 atoms): 84 s on 60 vCPUs (AMD EPYC)."]}